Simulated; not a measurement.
{"formula": "Sb3SeBr7", "space_group": "P3m1", "property": "Bader charges", "method": {"name": "r²SCAN+rVV10, with Bader's analysis of the density", "program": "our DFT code", "known_error": "In our tests on over 100 crystals, our DFT code's and VASP's mean charges of an element differed by 0.01 e in the median, and by about 0.3 e at most, in perchlorates, where our DFT code's match a calculation with all the electrons."}, "notes": ["A Bader charge is not an oxidation state: in a salt it's usually smaller, and in an alloy it also counts how the atoms share the space.", "Our own script averages the atoms' charges, and gives any maximum of the density on a bond between two like atoms of a non-metal or metalloid to those atoms.", "The values leave out spin–orbit coupling.", "The remaining notes are on the crystal's structure and ground state.", "The gap of a halide in r²SCAN+rVV10 is typically 25 to 35% too narrow, by our tests.", "With spin–orbit coupling a gap in r²SCAN+rVV10 is usually too narrow, so it needn't be nearer the real one than the gap without."], "caution": "The crystal's structure or ground state is in some doubt; see the notes after the results.", "structure": {"cell": {"a": 8.016, "c": 6.372}, "sites": [["Sb", "3d", 0.1624, 0.8376, 0], ["Se", "1a", 0, 0, 0.2471], ["Br", "1b", "1/3", "2/3", 0.7103], ["Br", "3d", 0.5026, 0.4974, 0.2485], ["Br", "3d", 0.8347, 0.1653, 0.7391]], "relaxed_in": "r²SCAN+rVV10", "starting_structure": "a calculated one, made by putting other elements into a structure from the Materials Project or the Crystallography Open Database and relaxing it with the learned potential PET-OMat"}, "values": {"mean_charges_e": {"Sb": 1.32, "Se": -0.59, "Br": -0.48}, "mean_basin_volumes_Å3": {"Sb": 21.0, "Se": 33.6, "Br": 36.7}}, "ground_state": {"method": "r²SCAN+rVV10", "program": "our DFT code", "energy_above_hull_meV_per_atom": 32, "magnetic_order": "none"}, "notes_on_the_results": {"notes": ["The remaining notes are on the crystal's structure and ground state.", "Another structure of this formula, one from Alexandria in space group Cm, lies 5 meV per atom below the crystal."]}, "run_times": {"this_property": ["Our DFT code, r²SCAN+rVV10 single point with Bader charges (11 atoms, 150 k-points): 50 s on 4 vCPUs (Intel Xeon)."]}}